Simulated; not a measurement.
{"formula": "BaSb2B2O7", "space_group": "R32", "property": "point defect", "of": {"defect": "Te on Sb's site"}, "method": {"name": "r²SCAN supercell at one k-point, searched from several starting structures in PBEsol, corrected for its size, and set against HSE06's band edges", "program": "VASP 6.6.1, with our DFT code for the band edges and the permittivity, and pydefect 0.10.1 for the correction"}, "notes": ["Charges from +1 to −1 were calculated, in a supercell of 72 atoms whose images lie 10.2 Å apart. There, at one mean-value k-point, away from Γ, VASP relaxed eight defect structures with PBEsol, and then, with r²SCAN, the best at each charge that the defect held. A relaxation stops, often at its first step in the second functional, once it is predicted to gain under 4 meV more in the first or 8 meV in the second, and that gain is counted. One that runs out of steps may have up to 50 meV left. The size correction (after Kumagai and Oba) uses a static permittivity of 12.1 to 14.1 by axis.", "The remaining notes are on the crystal's structure and ground state.", "The gap in r²SCAN is typically 20 to 30% too narrow, by our tests."], "caution": "Some of these results are doubtful; see the notes after them.", "structure": {"cell": {"a": 5.102, "c": 22.035}, "sites": [["Ba", "3a", 0, 0, 0], ["Sb", "6c", 0, 0, 0.209], ["B", "6c", 0, 0, 0.4337], ["O", "3b", 0, 0, 0.5], ["O", "18f", 0.0282, 0.5672, 0.0749]], "relaxed_in": "r²SCAN", "starting_structure": "a calculated one, made by putting other elements into a structure from the Materials Project or the Crystallography Open Database and relaxing it with the learned potential PET-OMat"}, "values": {"host_band_gap_eV": 3.59, "stable_charges": null, "transition_levels": [{"charges": "+1/0", "above_valence_band_eV": null, "below_conduction_band_eV": null}, {"charges": "0/-1", "above_valence_band_eV": null, "below_conduction_band_eV": null}], "formation_energy_with_fermi_level_at_valence_band_top_eV": {"+1": -0.33, "0": null, "-1": 5.43}, "formation_energy_with_fermi_level_in_mid_gap_eV": null, "growth_for_these_energies": {"favours_the_defect": "most", "chemical_potentials_from_elements_at_0_K_eV": {"Te": -0.19, "Sb": -0.03}, "in_equilibrium_with": ["the phases into which the crystal would decompose, in its place", "solid Sb₂O₃ from the Materials Project", "solid BaB₄O₇ from the Materials Project", "solid BaSbO(BO₃) (structure by analogy)", "solid Sb₂Te₃ from the Materials Project", "solid BaSb₂O₆ from the Materials Project"]}, "unpaired_electrons": {"+1": 0, "0": 1, "-1": 0}}, "ground_state": {"method": "r²SCAN", "program": "our DFT code", "energy_above_hull_meV_per_atom": 8, "magnetic_order": "none"}, "notes_on_the_results": {"notes": ["Aligned by the mean electrostatic potential, HSE06's valence-band top lies 0.48 eV below r²SCAN's, and its conduction-band bottom 0.18 eV above r²SCAN's, whose gap is 2.93 eV with the supercell's settings. These values leave out spin–orbit coupling, which hardly changes the ground state's gap. Unless it is said below, a deep level stays put while those edges move, so its depth changes by that edge's shift.", "The charges' crossing (+1/−1) lies 2.88 eV above the valence-band top.", "At a charge of +1, it has 3 O at 1.88 Å, where Sb had 3 O at 1.95 Å. At a charge of −1, it has 3 O at 1.95 to 2.26 Å, where Sb had 3 O at 1.95 Å, and lies 0.4 Å off the site. At a charge of 0 the defect has the localised electron. 37% of its orbital is on one Te, with 27% in all on three O and 9% on one Sb nearby. The Te's 3 bonds to O, of 1.88 Å, lengthen by between 0.03 and 0.13 Å. The Te moves 0.22 Å relative to those neighbours.", "These energies put the crystal 8 meV per atom above its competing phases of other formulas, which is within the functional's error, so it is taken as level with them, which narrows the chemical potentials' range or fixes them.", "The following capture's numbers are only for information, and aren't settled, since the energy of one of its two charges isn't. At a charge of 0 the defect can capture a hole from the valence-band top, which frees 2.47 eV. The atoms then move, by 4.7 amu^½ Å in mass-weighted distance, and give 0.93 eV to phonons, so the emission peaks at 1.54 eV. Of that relaxation, 0.31 eV is the correction for the cell's size, mostly for the ions' polarisation beyond it. The motion and its forces are only those within the cell. By the forces that set off that motion, the phonons' mean energy is 58 meV, and so the Huang–Rhys factor is 16. That makes the band 0.55 eV wide at half its height in the cold, and 0.61 eV at 300 K. The two states' parabolas cross 0.64 eV up, which is the classical barrier to capture without light. Any error in HSE06's gap passes into these energies.", "At a charge of 0 the electron is loosely trapped. In our tests such ones came out up to 1.1 eV deeper than in HSE06, so that charge's energy and levels aren't settled. That charge may be the lowest in mid-gap, so the energy there isn't settled.", "These numbers aren't settled, and are only for information. The charges that came out stable are +1, 0 and −1. With the Fermi level at the valence-band top, the formation energy came out at 2.14 eV at a charge of 0. A localised carrier's energy is from an orbital of the distorted cell without it, and moves with its band edge from r²SCAN to HSE06. Counted from the valence-band top, the runs put the level (+1/0) at 2.47 eV and the level (0/−1) at 3.29 eV. In mid-gap the formation energy came out at 1.46 eV.", "O₂ is taken as no richer than at 1000 K and 1 bar, and all else is at 0 K. With the Fermi level less than 0.33 eV above the valence-band top its energy is below zero, so it would form until it had pushed the Fermi level back.", "Only the nearest neighbours are listed, so longer bonds may be left out. HSE06 often makes so wide a gap too narrow, by a few tenths of an eV or, in the widest, by over 2 eV, so levels may lie further from one edge or both than is given, and one just inside the true gap may be missed. The edges' error also passes into the formation energies of charged states, and of those with a shallow or localised carrier."], "on_the_method": {"known_error": "Twenty donors' levels were 0.15 eV from measured ones on average, but the seven deeper than 0.1 eV were 0.4 off and the worst 1.4; formation energies were 0.5 eV off for Schottky and Frenkel pairs, nearly all in halides, and a like calculation of neutral oxygen vacancies was 0.8 eV off."}}, "run_times": {"this_property": ["Our DFT code, r²SCAN single point (12 atoms, 64 k-points): 6 s on 4 vCPUs (AMD EPYC).", "Our DFT code, HSE06 single point with band energies (12 atoms, 64 k-points, bands at 4 k-points): 79 s on 16 vCPUs (Intel Xeon).", "Our DFT code, r²SCAN single point with band energies (12 atoms, 108 k-points, bands at 4 k-points): 10 s on 4 vCPUs (Intel Xeon).", "Our DFT code, r²SCAN DFPT Γ-point phonons, permittivity and Born charges with their ground state (12 atoms, 64 k-points, further k-points of its own for the field's response): 96 s on 4 vCPUs (Intel Xeon Platinum 8175M).", "Our DFT code, r²SCAN DFPT Γ-point phonons with their ground state (12 atoms, 196 k-points): 26 s on 16 vCPUs (Intel Xeon).", "pydefect, finite-size charge corrections, 14 runs: 2 to 3 s each on 4 vCPUs (AMD EPYC), summing to 32 s.", "Its runs, timed or not, include those on the perfect crystal, and any on an element, but not those behind its hull of competing phases."]}}